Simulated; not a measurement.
{"formula": "C8H15N5O8", "space_group": "P-1", "property": "spin–orbit splittings at the band edges", "method": {"name": "r²SCAN with spin–orbit coupling", "program": "dft", "known_error": "In our tests on 11 semiconductors with no atom heavier than tellurium, r²SCAN's split-off energies were typically 5% under the measured ones (in Carrier and Wei, arXiv:cond-mat/0403409), while its gaps are usually too narrow, and its spin splittings have had only one test against measurement (Sakano et al., arXiv:1205.3005)."}, "notes": ["The bands, and so the gap, were made self-consistent with spin–orbit coupling, with no atom moved.", "The crystal has an inversion, which with time reversal keeps every level twofold, so no band's spins are split.", "Coordinates of k are in the reciprocal axes of the conventional cell.", "The remaining notes are on the crystal's structure and ground state.", "In a crystal of molecules, the gap in r²SCAN+rVV10 was typically 35 to 45% narrower than by G₀W₀ in our tests."], "values": {"r²SCAN_gap_without_the_coupling_eV": 3.49, "r²SCAN_gap_with_the_coupling_eV": 3.49, "valence_top_at": "zone-boundary point k = (−0.5, 0.5, 0.5)", "conduction_bottom_at": "zone-boundary point k = (0.5, 0, 0)", "valence_spin_splitting_meV": 0, "valence_spin_splitting_coefficient_α_eV_Å": 0, "conduction_spin_splitting_meV": 0, "conduction_spin_splitting_coefficient_α_eV_Å": 0}, "structure": {"cell": {"a": 5.063, "b": 10.043, "c": 12.134, "alpha": 98.04, "beta": 97.2, "gamma": 100.46}, "sites": [["C", "2i", 0.0741, 0.0871, 0.2354], ["C", "2i", 0.0949, 0.7217, 0.1157], ["C", "2i", 0.0989, 0.4148, 0.2741], ["C", "2i", 0.0942, 0.8149, 0.4293], ["C", "2i", 0.2024, 0.7919, 0.2378], ["C", "2i", 0.3134, 0.1421, 0.1764], ["C", "2i", 0.3658, 0.8165, 0.4983], ["C", "2i", 0.3685, 0.4928, 0.2459], ["H", "2i", 0.0691, 0.2358, 0.5314], ["H", "2i", 0.1188, 0.3274, 0.7139], ["H", "2i", 0.0747, 0.9217, 0.4298], ["H", "2i", 0.1264, 0.018, 0.9175], ["H", "2i", 0.1802, 0.7259, 0.9577], ["H", "2i", 0.2352, 0.6364, 0.5622], ["H", "2i", 0.2464, 0.4292, 0.0756], ["H", "2i", 0.2967, 0.0401, 0.801], ["H", "2i", 0.3209, 0.731, 0.7829], ["H", "2i", 0.403, 0.6121, 0.451], ["H", "2i", 0.4067, 0.8426, 0.0626], ["H", "2i", 0.3839, 0.8836, 0.5787], ["H", "2i", 0.4273, 0.4682, 0.8817], ["H", "2i", 0.4291, 0.3105, 0.422], ["H", "2i", 0.4669, 0.146, 0.5448], ["O", "2i", 0.0687, 0.656, 0.8092], ["O", "2i", 0.073, 0.4266, 0.375], ["O", "2i", 0.0832, 0.121, 0.3373], ["O", "2i", 0.1145, 0.3684, 0.9084], ["O", "2i", 0.3132, 0.11, 0.0755], ["O", "2i", 0.4077, 0.8847, 0.2606], ["O", "2i", 0.454, 0.4391, 0.6766], ["O", "2i", 0.4933, 0.7761, 0.7517], ["N", "2i", 0.0538, 0.7462, 0.3127], ["N", "2i", 0.1307, 0.9985, 0.8336], ["N", "2i", 0.2415, 0.7664, 0.0406], ["N", "2i", 0.394, 0.6785, 0.5233], ["N", "2i", 0.3959, 0.4818, 0.1383]], "relaxed_in": "r²SCAN+rVV10", "starting_structure": "a measured one from the Crystallography Open Database"}, "ground_state": {"method": "r²SCAN+rVV10", "program": "dft", "energy_above_hull_meV_per_atom": 106, "magnetic_order": "none"}, "notes_on_the_results": {"notes": ["Without the coupling, neither edge is a threefold level that lies clear of the other bands, so no split-off energy is given."]}, "run_times": {"this_property": ["r²SCAN single point, 2 runs (72 atoms): 6 s (20 k-points) and 24 s (81 k-points) on 16 vCPUs (AMD EPYC).", "r²SCAN single point with band energies, 2 runs (72 atoms, 20 k-points): 11 s (bands at 37 k-points) and 35 s (bands at 82 k-points) on 16 vCPUs.", "r²SCAN+SOC single point with band energies (72 atoms, 20 k-points, with a search for the band edges over many further k-points): 32 s on 16 vCPUs (AMD EPYC).", "Together these used 29 vCPU-minutes."]}}